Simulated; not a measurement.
{"series": "Core levels after a step on bare Ru(0001): TiCl₄ loses one Cl after another, the first as it arrives from the gas", "what_changes": "the number of ligands already lost", "about": "These values are gathered from the members' own records, and the series may have further members that aren't given here. A pair of members is compared in the methods that have both. The methods disagree on it if two put it in opposite orders, each by more than any stated margin, and it's otherwise too close to tell if one is within that margin. Signs are counted likewise. A percentage is null where the mean size is within the margin. Agreement between methods doesn't show that they're right.", "quantities": [{"quantity": "Ti 2p3/2 binding energy from the Fermi level, in eV", "methods_and_checks": ["Plane-wave PAW DFT in VASP 6.6.1, as the difference of total energies with and without a core hole, corrected on a surface for the hole's periodic images. Each functional takes the same structure, which r²SCAN+rVV10 in our DFT code relaxed, mostly from a learned potential's proposal. Each element's binding energies are tied to one measured line, so the functionals' agreement on their size shows little, and it's their changes between members that test them. The runs have a frozen core, and on our test molecules r²SCAN's 2p shifts of Al, Si, P and S were on average 6 to 7% larger than all-electron PySCF's, by up to 0.6 eV, and some metals' were off by as large a share or more. A small shift whose initial- and final-state parts nearly cancel can be off by a larger one. A member with unlike atoms of an element gives the sort that its note names. Unless the quantity names an element, that atom can be of another element from one member to the next, as the one that binds comes first. Outside metals each face has its own zero, its vacuum level, so a change of binding energy between faces includes that of their potentials, and spectra wouldn't show it as it stands. Members can differ in their site and coverage, and their own records have the known errors."], "members": [{"member": "0", "note": "2p3/2 of Ti in Cl3Ti, bonded to 3 Cl, and to Ru of the surface; its own record has a doubt; its sort is unchecked against measurements. The runs have no spin, and for such a Ti cases with and without spin compare poorly.", "RPBE": 454.55, "PBEsol": 454.52}, {"member": "1", "note": "2p3/2 of Ti in Cl2Ti, bonded to 2 Cl, and to 4 Ru of the surface; its own record has a doubt; its sort is unchecked against measurements. The runs have no spin, and for such a Ti cases with and without spin compare poorly.", "RPBE": 454.24, "PBEsol": 454.23}, {"member": "2", "note": "2p3/2 of Ti in ClTi, bonded to Cl, and to 3 Ru of the surface; its own record has a doubt; its sort is unchecked against measurements. The runs have no spin, and for such a Ti cases with and without spin compare poorly.", "RPBE": 454.16, "PBEsol": 454.16}]}, {"quantity": "Cl 2p3/2 binding energy from the Fermi level, in eV", "methods_and_checks": ["Plane-wave PAW DFT in VASP 6.6.1, as the difference of total energies with and without a core hole, corrected on a surface for the hole's periodic images. Each functional takes the same structure, which r²SCAN+rVV10 in our DFT code relaxed, mostly from a learned potential's proposal. Each element's binding energies are tied to one measured line, so the functionals' agreement on their size shows little, and it's their changes between members that test them. The runs have a frozen core, and on our test molecules r²SCAN's 2p shifts of Al, Si, P and S were on average 6 to 7% larger than all-electron PySCF's, by up to 0.6 eV, and some metals' were off by as large a share or more. A small shift whose initial- and final-state parts nearly cancel can be off by a larger one. A member with unlike atoms of an element gives the sort that its note names. Unless the quantity names an element, that atom can be of another element from one member to the next, as the one that binds comes first. Outside metals each face has its own zero, its vacuum level, so a change of binding energy between faces includes that of their potentials, and spectra wouldn't show it as it stands. Members can differ in their site and coverage, and their own records have the known errors."], "members": [{"member": "0", "note": "2p3/2 of Cl, bonded to 3 Ru of the surface; its own record has a doubt; its sort is unchecked against measurements", "r²SCAN": 198.92, "RPBE": 198.98, "PBEsol": 199.04}, {"member": "1", "note": "2p3/2 of Cl, bonded to 3 Ru of the surface; its sort is unchecked against measurements", "r²SCAN": 198.85, "RPBE": 198.92, "PBEsol": 198.98}, {"member": "2", "note": "2p3/2 of Cl, bonded to 3 Ru of the surface; its sort is unchecked against measurements", "r²SCAN": 198.86, "RPBE": 198.94, "PBEsol": 198.99}], "agreement": {"margin": 0.1, "all methods": {"on_each_member's_sign": {"agree": 3, "disagree": 0}, "on_each_pair's_order": {"agree": 0, "disagree": 0, "too_close_to_tell": 3}}, "RPBE against r²SCAN": {"on_each_member's_sign": {"agree": 3, "disagree": 0}, "on_each_pair's_order": {"agree": 0, "disagree": 0, "too_close_to_tell": 3}, "mean_difference": 0.07, "mean_absolute_difference_as_percent_of_the_mean_size": 0.0, "mean_absolute_difference_in_changes_between_members_as_percent_of_their_mean_size": null}, "PBEsol against r²SCAN": {"on_each_member's_sign": {"agree": 3, "disagree": 0}, "on_each_pair's_order": {"agree": 0, "disagree": 0, "too_close_to_tell": 3}, "mean_difference": 0.127, "mean_absolute_difference_as_percent_of_the_mean_size": 0.1, "mean_absolute_difference_in_changes_between_members_as_percent_of_their_mean_size": null}}}, {"quantity": "shift from the substrate's own line, of a surface atom that the species has changed, in eV", "methods_and_checks": ["Plane-wave PAW DFT in VASP 6.6.1, as the difference of total energies with and without a core hole, corrected on a surface for the hole's periodic images. Each functional takes the same structure, which r²SCAN+rVV10 in our DFT code relaxed, mostly from a learned potential's proposal. Each element's binding energies are tied to one measured line, so the functionals' agreement on their size shows little, and it's their changes between members that test them. The runs have a frozen core, and on our test molecules r²SCAN's 2p shifts of Al, Si, P and S were on average 6 to 7% larger than all-electron PySCF's, by up to 0.6 eV, and some metals' were off by as large a share or more. A small shift whose initial- and final-state parts nearly cancel can be off by a larger one. A member with unlike atoms of an element gives the sort that its note names. Unless the quantity names an element, that atom can be of another element from one member to the next, as the one that binds comes first. Outside metals each face has its own zero, its vacuum level, so a change of binding energy between faces includes that of their potentials, and spectra wouldn't show it as it stands. Members can differ in their site and coverage, and their own records have the known errors."], "members": [{"member": "0", "note": "3d5/2 of surface Ru bonded to 9 Ru, and to Ti of the species; its own record has a doubt; its sort is unchecked against measurements", "r²SCAN": -0.4, "RPBE": -0.38, "PBEsol": -0.4}, {"member": "1", "note": "3d5/2 of surface Ru bonded to 9 Ru, and to Ti of the species; its sort is unchecked against measurements", "r²SCAN": -0.39, "RPBE": -0.38, "PBEsol": -0.37}, {"member": "2", "note": "3d5/2 of surface Ru bonded to 9 Ru, and to Ti of the species; its sort is unchecked against measurements", "r²SCAN": -0.46, "RPBE": -0.44, "PBEsol": -0.44}], "agreement": {"margin": 0.1, "all methods": {"on_each_member's_sign": {"agree": 3, "disagree": 0}, "on_each_pair's_order": {"agree": 0, "disagree": 0, "too_close_to_tell": 3}}, "RPBE against r²SCAN": {"on_each_member's_sign": {"agree": 3, "disagree": 0}, "on_each_pair's_order": {"agree": 0, "disagree": 0, "too_close_to_tell": 3}, "mean_difference": 0.0167, "mean_absolute_difference_as_percent_of_the_mean_size": 4.0, "mean_absolute_difference_in_changes_between_members_as_percent_of_their_mean_size": null}, "PBEsol against r²SCAN": {"on_each_member's_sign": {"agree": 3, "disagree": 0}, "on_each_pair's_order": {"agree": 0, "disagree": 0, "too_close_to_tell": 3}, "mean_difference": 0.0133, "mean_absolute_difference_as_percent_of_the_mean_size": 3.2, "mean_absolute_difference_in_changes_between_members_as_percent_of_their_mean_size": null}}}]}